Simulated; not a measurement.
{"material": "amorphous B₅₀H₂₃N₁₉Si₈ at 1.718 g/cm³", "family": "covalent amorphous films", "design": {"base": "B", "second": "N", "second_percent": 19, "third": "H", "third_percent": 23, "fourth": "Si", "fourth_percent": 8, "packing": 68}, "nominal_atomic_percent": {"B": 50.0, "H": 23.0, "N": 19.0, "Si": 8.0}, "method": "One cell of this glass, which learned potentials quenched from the melt and DFT then relaxed. One cell's values scatter about the glass's. Springs hindered gas molecules from forming while it was hot, and where there is Si they also hinder any O from bonding to C or H. The density is an input. So fast a quench leaves far more dangling bonds than a real film has, and the composition may really crystallise or unmix. VASP then calculated the cells in r²SCAN+rVV10 at one k-point, without spin. A cell counts as relaxed if no force is over 0.15 eV/Å. A learned potential proposes how the ions follow a strain or a field, and directions in which it slides are pinned. That can leave one cell's modulus a fifth too high. The moduli are Voigt's averages, an upper bound. Neighbours are counted within 0.4 Å of the sum of their covalent radii but not across four-membered rings, and their means are over the atoms other than hydrogen. The mean bond length averages each kind of bond's median, and leaves out bonds to hydrogen. The formation energy is from the elements' crystals and molecules, whose runs had their own cutoff and k-meshes, with no correction. The electrons' responses are plain r²SCAN's. The spectrum is of independent electrons on a finer mesh, with the empty bands raised by HSE06's shift. The index is at 633 nm, from ε∞ in a finite field, with that spectrum's dispersion. A defect's absorption can pull a cell's index below √ε∞.", "check_against_measurements": {"summary": "Against measurements on deposited films, at their measured densities, this method's mean error, and its root-mean-square error in a change, were: Young's modulus 15% high and 31% (9 cases, and 4 with no value); index 31% high and 76% (10 cases, and 7 with no value); dielectric constant κ 4% low and 23% (13 cases, and 1 with no value). Over amorphous materials of all sorts, they were 1% high and 2% for 50 bond lengths, and 1% high and 13% for 53 coordination numbers. The index did no better than predicting no change. No formation energy or thermal conductivity was compared.", "properties": {"Young's modulus": {"bar": "missed, with an error in a change of 31%, against a bar of 22% and 143% for predicting no change", "least_change_taken_as_resolved": "37%"}, "dielectric constant κ": {"bar": "missed, with an error in a change of 23%, against a bar of 15% and 40% for predicting no change", "least_change_taken_as_resolved": "27%"}, "mean bond length": {"bar": "missed, with an error in a change of 2.7% among films, against a bar of 2% and 22% for predicting no change", "least_change_taken_as_resolved": "4%"}, "mean coordination number": {"bar": "missed, with an error in a change of 13% (15% among films), against a bar of 10% and 69% for predicting no change", "least_change_taken_as_resolved": "17%"}}, "failed": {"refractive index": "an error in a change of 76%, against a bar of 3.5% and 18% for predicting no change"}}, "atoms_in_the_cell": {"B": 61, "H": 28, "N": 23, "Si": 10}, "density_g_per_cm3": 1.718, "youngs_modulus_gpa": 88.777, "mean_coordination": 4.266, "mean_bond_length_angstrom": 1.727, "formation_energy_ev_per_atom": -0.266, "pressure_gpa": -1.678, "bulk_modulus_gpa": 53.74, "shear_modulus_gpa": 36.245, "failures": [], "structure_from_the_learned_potential": {"cubic_cell_side_angstrom": 10.765, "positions_angstrom": {"B": [[2.585, 1.792, 1.308], [6.287, 1.037, 8.053], [2.739, 2.115, 3.07], [9.71, 7.727, 3.506], [3.998, 1.009, 0.762], [10.462, 7.917, 0.14], [5.299, 5.265, 8.997], [0.25, 9.225, 8.989], [9.055, 10.471, 2.819], [7.289, 2.264, 7.438], [9.168, 6.112, 3.434], [0.878, 4.198, 1.019], [4.333, 7.598, 9.381], [5.798, 2.076, 2.754], [5.664, 6.635, 5.737], [7.939, 2.076, 5.817], [3.84, 3.541, 8.0], [10.759, 5.711, 7.552], [2.435, 3.438, 1.613], [0.994, 1.782, 9.775], [1.242, 2.571, 0.534], [8.415, 3.438, 6.785], [2.589, 9.53, 8.297], [9.42, 10.455, 4.586], [6.967, 7.863, 6.432], [0.736, 5.661, 0.104], [8.863, 6.094, 0.367], [6.657, 6.964, 10.183], [4.188, 0.506, 5.167], [9.642, 2.292, 6.144], [8.259, 10.005, 6.552], [4.438, 1.317, 3.628], [9.749, 8.93, 2.278], [0.76, 9.446, 6.584], [2.971, 1.918, 5.808], [2.412, 1.42, 7.546], [2.89, 5.549, 9.25], [3.913, 4.317, 1.936], [1.927, 7.676, 9.765], [4.896, 4.543, 4.48], [0.284, 10.149, 2.519], [0.481, 10.165, 4.337], [7.952, 3.391, 8.597], [5.417, 3.469, 1.736], [4.691, 3.352, 3.359], [8.644, 9.078, 3.766], [2.489, 0.279, 6.043], [6.251, 3.044, 8.365], [8.966, 0.647, 5.961], [1.466, 3.711, 8.262], [0.448, 8.613, 3.336], [3.323, 0.626, 2.384], [7.516, 0.666, 6.907], [5.497, 1.9, 1.026], [5.069, 0.608, 2.117], [2.934, 3.786, 3.305], [2.147, 2.716, 4.57], [3.993, 2.92, 0.678], [9.454, 7.783, 6.74], [10.167, 8.81, 4.75], [7.748, 4.941, 9.215]], "H": [[0.947, 6.426, 7.621], [3.99, 5.491, 1.747], [7.407, 2.299, 4.788], [6.897, 2.039, 3.189], [0.773, 0.614, 9.884], [9.675, 9.777, 0.394], [2.807, 10.366, 2.673], [5.675, 10.35, 2.12], [6.354, 1.78, 0.213], [8.844, 5.584, 4.693], [1.664, 5.6, 5.502], [3.237, 8.445, 5.247], [8.058, 8.002, 0.587], [3.889, 3.285, 10.332], [8.1, 5.934, 2.918], [8.8, 5.491, 9.401], [4.889, 8.949, 3.588], [3.936, 0.348, 10.537], [8.598, 4.963, 0.673], [1.474, 8.033, 3.165], [8.564, 0.896, 9.999], [7.486, 8.859, 3.927], [8.221, 0.139, 2.087], [5.723, 8.9, 10.289], [0.902, 10.343, 1.528], [6.32, 0.69, 9.189], [9.861, 9.549, 8.91], [6.258, 4.241, 1.397]], "N": [[5.163, 3.923, 8.422], [8.183, 8.591, 6.739], [0.732, 8.42, 10.05], [10.292, 6.495, 0.29], [3.137, 10.757, 7.626], [9.547, 6.328, 7.035], [10.535, 8.521, 6.178], [3.078, 8.407, 9.142], [0.206, 4.322, 7.988], [9.617, 8.852, 0.798], [5.628, 8.121, 5.919], [7.784, 7.079, 0.25], [1.881, 6.238, 10.059], [1.175, 9.507, 7.965], [2.722, 4.318, 8.482], [1.348, 2.193, 8.328], [3.62, 2.322, 7.215], [4.899, 5.645, 5.119], [5.602, 7.962, 9.931], [6.576, 5.688, 9.458], [6.96, 6.397, 6.384], [4.181, 6.16, 9.118], [1.346, 10.282, 5.572]], "Si": [[10.493, 4.665, 2.863], [10.141, 2.725, 1.299], [10.206, 2.727, 7.971], [10.393, 1.097, 3.234], [8.312, 5.388, 6.243], [4.505, 9.179, 4.996], [9.061, 2.289, 9.981], [4.676, 0.823, 7.026], [1.541, 4.747, 4.304], [0.105, 2.82, 4.655]]}}, "structure_relaxed_by_dft": {"cubic_cell_side_angstrom": 10.765, "positions_angstrom": {"B": [[2.547, 1.788, 1.341], [6.262, 1.037, 8.068], [2.729, 2.061, 3.103], [9.703, 7.765, 3.492], [3.951, 0.984, 0.759], [10.497, 7.941, 0.168], [5.335, 5.263, 9.018], [0.286, 9.151, 8.978], [8.938, 10.525, 2.866], [7.328, 2.243, 7.51], [9.225, 6.125, 3.457], [0.893, 4.183, 1.043], [4.372, 7.595, 9.372], [5.787, 2.018, 2.732], [5.639, 6.599, 5.696], [7.919, 2.106, 5.851], [3.862, 3.532, 8.005], [10.755, 5.758, 7.571], [2.389, 3.425, 1.561], [0.925, 1.811, 9.716], [1.219, 2.558, 0.501], [8.379, 3.461, 6.838], [2.601, 9.492, 8.276], [9.336, 10.484, 4.592], [6.917, 7.859, 6.397], [0.748, 5.671, 0.138], [8.897, 6.11, 0.373], [6.702, 6.971, 10.147], [4.184, 0.458, 5.15], [9.618, 2.341, 6.106], [8.18, 10.018, 6.572], [4.447, 1.252, 3.625], [9.739, 9.017, 2.255], [0.742, 9.424, 6.571], [2.95, 1.903, 5.83], [2.407, 1.43, 7.512], [2.916, 5.544, 9.265], [3.869, 4.292, 1.935], [1.963, 7.657, 9.783], [4.904, 4.481, 4.442], [0.354, 10.2, 2.546], [0.522, 10.186, 4.324], [7.995, 3.345, 8.665], [5.401, 3.431, 1.716], [4.692, 3.273, 3.329], [8.61, 9.086, 3.778], [2.493, 0.269, 6.042], [6.284, 3.041, 8.438], [8.952, 0.684, 6.007], [1.488, 3.752, 8.244], [0.419, 8.643, 3.287], [3.307, 0.576, 2.387], [7.555, 0.686, 6.952], [5.468, 1.872, 0.991], [5.036, 0.548, 2.07], [2.96, 3.711, 3.317], [2.13, 2.701, 4.59], [3.982, 2.872, 0.659], [9.402, 7.813, 6.746], [10.116, 8.896, 4.748], [7.812, 4.926, 9.242]], "H": [[0.934, 6.484, 7.657], [3.999, 5.463, 1.757], [7.364, 2.325, 4.829], [6.895, 1.988, 3.145], [0.749, 0.623, 9.784], [9.67, 9.81, 0.346], [2.769, 10.321, 2.658], [5.626, 10.279, 2.063], [6.324, 1.736, 0.176], [8.92, 5.572, 4.697], [1.764, 5.439, 5.659], [3.129, 8.418, 5.418], [8.088, 8.023, 0.547], [3.842, 3.235, 10.315], [8.157, 5.932, 2.925], [8.856, 5.506, 9.403], [4.602, 8.813, 3.569], [3.812, 0.332, 10.53], [8.628, 4.969, 0.667], [1.416, 8.01, 3.1], [8.654, 0.761, 9.93], [7.464, 8.8, 3.943], [8.13, 0.21, 2.112], [5.787, 8.915, 10.229], [0.928, 10.436, 1.533], [6.312, 0.719, 9.22], [9.886, 9.427, 8.88], [6.232, 4.219, 1.387]], "N": [[5.183, 3.899, 8.472], [8.116, 8.597, 6.74], [0.784, 8.423, 10.085], [10.324, 6.521, 0.345], [3.124, 10.735, 7.598], [9.529, 6.362, 7.062], [10.469, 8.563, 6.152], [3.106, 8.384, 9.13], [0.221, 4.36, 7.97], [9.635, 8.9, 0.795], [5.574, 8.088, 5.874], [7.816, 7.091, 0.237], [1.905, 6.216, 10.092], [1.193, 9.423, 7.931], [2.752, 4.325, 8.468], [1.32, 2.223, 8.249], [3.641, 2.313, 7.213], [4.889, 5.586, 5.085], [5.653, 7.972, 9.881], [6.629, 5.687, 9.439], [6.943, 6.388, 6.332], [4.213, 6.151, 9.143], [1.317, 10.302, 5.55]], "Si": [[10.552, 4.676, 2.9], [10.105, 2.705, 1.288], [10.276, 2.734, 7.911], [10.338, 1.164, 3.143], [8.304, 5.4, 6.281], [4.385, 9.113, 5.008], [9.164, 2.16, 9.921], [4.673, 0.786, 7.013], [1.639, 4.747, 4.354], [0.069, 2.875, 4.599]]}}, "run_times": ["melt and quenches on learned NEPs in LAMMPS, and an anneal on PET-MAD-S 1.6, 6 runs (117 to 122 atoms): 3,498 to 6,698 s each on 4 vCPUs (AMD EPYC, Intel Xeon).", "r²SCAN+rVV10 relaxation in VASP, 5 runs (117 to 122 atoms): 390 to 1,374 s each on 16 vCPUs (AMD EPYC, Intel Xeon).", "r²SCAN response to a field in VASP, 2 runs (117 to 122 atoms): 561 to 624 s each on 16 vCPUs (Intel Xeon).", "r²SCAN+rVV10 force constants in VASP, 2 runs (117 to 122 atoms): 424 to 728 s each on 16 vCPUs (AMD EPYC, Intel Xeon).", "r²SCAN+rVV10 elastic constants in VASP, 5 runs (117 to 122 atoms): 727 to 1,345 s each on 16 vCPUs (AMD EPYC, Intel Xeon).", "HSE06 levels in VASP, 3 runs (117 to 122 atoms): 61 to 337 s each on 16 vCPUs (AMD EPYC, Intel Xeon).", "r²SCAN optical spectrum in VASP, 3 runs (117 to 122 atoms): 453 to 635 s each on 16 vCPUs (AMD EPYC).", "r²SCAN response to a field in VASP, with no result: 74 s on 16 vCPUs (AMD EPYC)."]}